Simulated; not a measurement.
{"formula": "ZnIn2O4", "space_group": "Fd-3m", "property": "point defect", "of": {"defect": "O vacancy"}, "method": {"name": "DD-RSH-CAM supercell at one k-point, with the atoms held where r²SCAN left them after a search in PBEsol, and corrected for its size", "program": "VASP 6.6.1, with our DFT code for the band gap and the permittivities, and pydefect 0.10.1 for the correction", "known_error": "Seven anion vacancies' levels were 0.2 eV from measured ones on average."}, "notes": ["Charges from +2 to 0 were calculated, in a supercell of 84 atoms whose images lie 10.9 Å apart. There, at one mean-value k-point, away from Γ, VASP relaxed six defect structures with PBEsol, and then, with r²SCAN, the best at each charge that the defect held. A relaxation stops, often at its first step in the second functional, once it is predicted to gain under 4 meV more in the first or 8 meV in the second, and that gain is counted. One that runs out of steps may have up to 50 meV left. The size correction (after Kumagai and Oba) uses a static permittivity of 10.5.", "In our tests on nine oxides of Zn, Cd or main-group metals, DD-RSH-CAM's gap was always wider than the measured one, by 0.7 eV on average. So this gap may be too wide, and levels may lie nearer one edge or both than is given.", "The remaining notes are on the crystal's structure and ground state.", "The gap of an oxide of Zn, Cd, In or tetravalent Sn in r²SCAN is often half the real one."], "caution": "Some of these results are doubtful; see the notes after them.", "values": {"host_band_gap_eV": 4.18, "stable_charges": [2, 1, 0], "further_charges_may_be_stable": true, "transition_levels": [{"charges": "+2/+1", "above_valence_band_eV": 3.17, "below_conduction_band_eV": 1.0}, {"charges": "+1/0", "above_valence_band_eV": 3.51, "below_conduction_band_eV": 0.66}]}, "structure": {"origin_choice": 2, "cell": {"a": 8.925}, "sites": [["Zn", "8a", 0.125, 0.125, 0.125], ["In", "16d", 0.5, 0.5, 0.5], ["O", "32e", 0.256, 0.256, 0.256]], "relaxed_in": "r²SCAN", "starting_structure": "a calculated one from the Materials Project"}, "ground_state": {"method": "r²SCAN", "program": "our DFT code", "energy_above_hull_meV_per_atom": 33, "magnetic_order": "none"}, "notes_on_the_results": {"notes": ["VASP then ran DD-RSH-CAM on three of the defect's structures and on the perfect cell, with the atoms held. Those are the states that were stable in r²SCAN or might become so, and the hybrid hasn't tested any other charge. The valence-band top is the perfect cell's highest level, moved by r²SCAN's step from its k-point to the true top, and the gap of 4.2 eV is DD-RSH-CAM's by our DFT code. DD-RSH-CAM's share of exact exchange falls from 100% at short range to 24% at long range, which is the inverse of the crystal's electronic permittivity, and is half way between at 0.3 Å.", "As the Fermi level rises through the gap, the defect's charge goes from +2 to +1, then 0. (+2/+1) lies 3.17 eV above the valence-band top and 1.00 eV below the conduction-band bottom. (+1/0) lies 3.51 eV above the valence-band top and 0.66 eV below the conduction-band bottom. No negative state was found to be stable in the gap.", "Counting from the valence-band top, the study from r²SCAN's energies, in HSE06's gap of 3.0 eV, has (+2/+1) at 2.23 eV; (+1/0) at 2.55 eV. That puts (+2/+1) 0.72 eV and (+1/0) 0.40 eV below HSE06's conduction-band bottom.", "At a charge of +2, its nearest Zn (at first 2.02 Å away) moves about 0.65 Å outwards, and its 3 nearest In (at first 2.18 Å away) move about 0.2 Å outwards. At a charge of +1, with one unpaired electron and 63% of the atoms' spin on three O and three In, its nearest Zn (at first 2.02 Å away) moves about 0.6 Å outwards, and its 3 nearest In (at first 2.18 Å away) move about 0.05 Å outwards. At a charge of 0, its nearest Zn (at first 2.02 Å away) moves about 0.5 Å outwards, and its 3 nearest In (at first 2.18 Å away) move about 0.1 Å inwards.", "No run was made at a negative charge, since the search stops where PBEsol shows no level of the defect's own for more electrons, so such a state isn't ruled out.", "The remaining notes are on the crystal's structure and ground state.", "Learned potentials relaxed some other structures of this formula and put them higher, and DFT didn't calculate them, so one may still be lower."]}, "run_times": {"this_property": ["Our DFT code, r²SCAN DFPT permittivity and Born charges with their ground state (14 atoms, 5×5×5 k-mesh, further k-points of its own for the field's response): 33 s on 4 vCPUs (AMD EPYC 9R45).", "Our DFT code, RPA@r²SCAN dielectric matrix at one q-point with its ground state (14 atoms, 4 k-points, 742 empty bands, 150 eV screening cutoff): 12 s on 16 vCPUs (AMD EPYC).", "Our DFT code, DD-RSH-CAM single point (14 atoms, 4×4×4 k-mesh): 21 s on 16 vCPUs (AMD EPYC).", "Our DFT code, r²SCAN single point (14 atoms, 4×4×4 k-mesh): 4 s on 4 vCPUs (Intel Xeon 6975P-C).", "Our DFT code, HSE06 single point (14 atoms, 4×4×4 k-mesh): 18 s on 16 vCPUs (Intel Xeon).", "Our DFT code, r²SCAN single point with band energies (14 atoms, 5×5×5 k-mesh, bands at 4 k-points): 6 s on 4 vCPUs (Intel Xeon 6975P-C).", "Our DFT code, r²SCAN DFPT Γ-point phonons, permittivity and Born charges with their ground state (14 atoms, 5×5×5 k-mesh, further k-points of its own for the field's response): 2.7 min on 4 vCPUs (AMD EPYC).", "pydefect, finite-size charge corrections, 11 runs: 2 to 5 s each on 4 vCPUs, summing to 29 s.", "Its runs, timed or not, include those on the perfect crystal, and the semilocal search for the defect's structures."]}}